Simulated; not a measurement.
{"series": "on amorphous InGaZnO₄ with 6.9 OH per nm²: first MF₆ binds at O–H and loses F as HF; and in this step the grafted group loses F as HF to another O–H", "what_changes": "the central atom M", "about": "These values are gathered from the members' own records, and the series may have further members that aren't given here. A pair of members is compared in the methods that have both. The methods disagree on it if two put it in opposite orders, each by more than any stated margin, and it's otherwise too close to tell if one is within that margin. Signs are counted likewise. A percentage is null where the mean size is within the margin. Agreement between methods doesn't show that they're right.", "quantities": [{"quantity": "the barrier from the lowest earlier minimum on the surface to the saddle, in eV", "methods_and_checks": ["Plane-wave PAW DFT on slabs in the DFT code, with no zero-point terms. A learned potential proposed the structures, r²SCAN+rVV10 converged them, and any other method is a single point on those. This sort of step missed our check against measurements. Against 4 measured apparent activation energies, of silanes with silica's OH and of water with Al–CH₃, with zero-point terms added, r²SCAN+rVV10 was off by 0.27 eV on average (31% of their mean size), and too low in 2. On the same structures the error was 0.26 eV (30%) in HSE06-D3(BJ), 0.28 eV (33%) in rev-vdW-DF2, 0.48 eV (56%) in RPBE. Of 5 differences over 0.3 eV between those cases, r²SCAN+rVV10 had the right sign in 3, and was off by 0.45 eV (55%) on average. One reference was measured in supercritical CO₂, and one is our slope through two measured rates. No barrier of a metal precursor, or on a nitride, was checked. As a rough test of energies, one molecule's ligand exchanges in r²SCAN+rVV10 released this share of a whole cycle's measured heat, which includes the film's condensation: 72% for Al₂O₃. RPBE has no dispersion term, so can put a state that dispersion binds, as it does a large adsorbed molecule, far too high. The methods' agreement is therefore also counted without it."], "members": [{"member": "Mo", "note": "Its own record lists a doubt. Its largest rise ends at a product far above its lowest. It lies at whichever site of one amorphous patch its own search chose, so a difference from another member can be that of their sites.", "r²SCAN+rVV10": 0.98, "HSE06-D3(BJ)": 0.97, "rev-vdW-DF2": 0.92, "RPBE": 0.8}, {"member": "W", "note": "It lies at whichever site of one amorphous patch its own search chose, so a difference from another member can be that of their sites.", "r²SCAN+rVV10": 0.91, "HSE06-D3(BJ)": 0.91, "rev-vdW-DF2": 0.81, "RPBE": 0.7, "ωB97M-V": 1.0}], "agreement": {"margin": 0.03, "all methods but RPBE": {"on_each_member's_sign": {"agree": 2, "disagree": 0}, "on_each_pair's_order": {"agree": 1, "disagree": 0}}, "all methods": {"on_each_member's_sign": {"agree": 2, "disagree": 0}, "on_each_pair's_order": {"agree": 1, "disagree": 0}}, "HSE06-D3(BJ) against r²SCAN+rVV10": {"on_each_member's_sign": {"agree": 2, "disagree": 0}, "on_each_pair's_order": {"agree": 1, "disagree": 0}, "mean_difference": -0.005, "mean_absolute_difference_as_percent_of_the_mean_size": 0.5, "mean_absolute_difference_in_changes_between_members_as_percent_of_their_mean_size": 14.3}, "rev-vdW-DF2 against r²SCAN+rVV10": {"on_each_member's_sign": {"agree": 2, "disagree": 0}, "on_each_pair's_order": {"agree": 1, "disagree": 0}, "mean_difference": -0.08, "mean_absolute_difference_as_percent_of_the_mean_size": 8.5, "mean_absolute_difference_in_changes_between_members_as_percent_of_their_mean_size": 57.1}, "RPBE against r²SCAN+rVV10": {"on_each_member's_sign": {"agree": 2, "disagree": 0}, "on_each_pair's_order": {"agree": 1, "disagree": 0}, "mean_difference": -0.195, "mean_absolute_difference_as_percent_of_the_mean_size": 20.6, "mean_absolute_difference_in_changes_between_members_as_percent_of_their_mean_size": 42.9}}}, {"quantity": "the largest rise on the whole way from the reactants to the products, any desorption included, in eV", "methods_and_checks": ["Plane-wave PAW DFT on slabs in the DFT code, with no zero-point terms. A learned potential proposed the structures, r²SCAN+rVV10 converged them, and any other method is a single point on those. This sort of step missed our check against measurements. Against 4 measured apparent activation energies, of silanes with silica's OH and of water with Al–CH₃, with zero-point terms added, r²SCAN+rVV10 was off by 0.27 eV on average (31% of their mean size), and too low in 2. On the same structures the error was 0.26 eV (30%) in HSE06-D3(BJ), 0.28 eV (33%) in rev-vdW-DF2, 0.48 eV (56%) in RPBE. Of 5 differences over 0.3 eV between those cases, r²SCAN+rVV10 had the right sign in 3, and was off by 0.45 eV (55%) on average. One reference was measured in supercritical CO₂, and one is our slope through two measured rates. No barrier of a metal precursor, or on a nitride, was checked. As a rough test of energies, one molecule's ligand exchanges in r²SCAN+rVV10 released this share of a whole cycle's measured heat, which includes the film's condensation: 72% for Al₂O₃. RPBE has no dispersion term, so can put a state that dispersion binds, as it does a large adsorbed molecule, far too high. The methods' agreement is therefore also counted without it."], "members": [{"member": "Mo", "note": "Its own record lists a doubt. Its largest rise ends at a product far above its lowest. It lies at whichever site of one amorphous patch its own search chose, so a difference from another member can be that of their sites.", "r²SCAN+rVV10": 1.07, "HSE06-D3(BJ)": 0.97, "rev-vdW-DF2": 0.92, "RPBE": 0.8}, {"member": "W", "note": "It lies at whichever site of one amorphous patch its own search chose, so a difference from another member can be that of their sites.", "r²SCAN+rVV10": 0.91, "HSE06-D3(BJ)": 0.91, "rev-vdW-DF2": 0.81, "RPBE": 0.7, "ωB97M-V": 1.0}], "agreement": {"margin": 0.03, "all methods but RPBE": {"on_each_member's_sign": {"agree": 2, "disagree": 0}, "on_each_pair's_order": {"agree": 1, "disagree": 0}}, "all methods": {"on_each_member's_sign": {"agree": 2, "disagree": 0}, "on_each_pair's_order": {"agree": 1, "disagree": 0}}, "HSE06-D3(BJ) against r²SCAN+rVV10": {"on_each_member's_sign": {"agree": 2, "disagree": 0}, "on_each_pair's_order": {"agree": 1, "disagree": 0}, "mean_difference": -0.05, "mean_absolute_difference_as_percent_of_the_mean_size": 5.1, "mean_absolute_difference_in_changes_between_members_as_percent_of_their_mean_size": 62.5}, "rev-vdW-DF2 against r²SCAN+rVV10": {"on_each_member's_sign": {"agree": 2, "disagree": 0}, "on_each_pair's_order": {"agree": 1, "disagree": 0}, "mean_difference": -0.125, "mean_absolute_difference_as_percent_of_the_mean_size": 12.6, "mean_absolute_difference_in_changes_between_members_as_percent_of_their_mean_size": 31.3}, "RPBE against r²SCAN+rVV10": {"on_each_member's_sign": {"agree": 2, "disagree": 0}, "on_each_pair's_order": {"agree": 1, "disagree": 0}, "mean_difference": -0.24, "mean_absolute_difference_as_percent_of_the_mean_size": 24.2, "mean_absolute_difference_in_changes_between_members_as_percent_of_their_mean_size": 37.5}}}, {"quantity": "the reaction energy, in eV", "methods_and_checks": ["Plane-wave PAW DFT on slabs in the DFT code, with no zero-point terms. A learned potential proposed the structures, r²SCAN+rVV10 converged them, and any other method is a single point on those. This sort of step missed our check against measurements. Against 4 measured apparent activation energies, of silanes with silica's OH and of water with Al–CH₃, with zero-point terms added, r²SCAN+rVV10 was off by 0.27 eV on average (31% of their mean size), and too low in 2. On the same structures the error was 0.26 eV (30%) in HSE06-D3(BJ), 0.28 eV (33%) in rev-vdW-DF2, 0.48 eV (56%) in RPBE. Of 5 differences over 0.3 eV between those cases, r²SCAN+rVV10 had the right sign in 3, and was off by 0.45 eV (55%) on average. One reference was measured in supercritical CO₂, and one is our slope through two measured rates. No barrier of a metal precursor, or on a nitride, was checked. As a rough test of energies, one molecule's ligand exchanges in r²SCAN+rVV10 released this share of a whole cycle's measured heat, which includes the film's condensation: 72% for Al₂O₃. RPBE has no dispersion term, so can put a state that dispersion binds, as it does a large adsorbed molecule, far too high. The methods' agreement is therefore also counted without it."], "members": [{"member": "Mo", "note": "Its own record lists a doubt. Its largest rise ends at a product far above its lowest. It lies at whichever site of one amorphous patch its own search chose, so a difference from another member can be that of their sites.", "r²SCAN+rVV10": 0.5, "HSE06-D3(BJ)": 0.13, "rev-vdW-DF2": 0.2, "RPBE": -0.48}, {"member": "W", "note": "It lies at whichever site of one amorphous patch its own search chose, so a difference from another member can be that of their sites.", "r²SCAN+rVV10": 0.54, "HSE06-D3(BJ)": 0.21, "rev-vdW-DF2": 0.24, "RPBE": -0.44, "ωB97M-V": 0.42}], "agreement": {"margin": 0.03, "all methods but RPBE": {"on_each_member's_sign": {"agree": 2, "disagree": 0}, "on_each_pair's_order": {"agree": 1, "disagree": 0}}, "all methods": {"on_each_member's_sign": {"agree": 0, "disagree": 2}, "on_each_pair's_order": {"agree": 1, "disagree": 0}}, "HSE06-D3(BJ) against r²SCAN+rVV10": {"on_each_member's_sign": {"agree": 2, "disagree": 0}, "on_each_pair's_order": {"agree": 1, "disagree": 0}, "mean_difference": -0.35, "mean_absolute_difference_as_percent_of_the_mean_size": 67.3, "mean_absolute_difference_in_changes_between_members_as_percent_of_their_mean_size": 100.0}, "rev-vdW-DF2 against r²SCAN+rVV10": {"on_each_member's_sign": {"agree": 2, "disagree": 0}, "on_each_pair's_order": {"agree": 1, "disagree": 0}, "mean_difference": -0.3, "mean_absolute_difference_as_percent_of_the_mean_size": 57.7, "mean_absolute_difference_in_changes_between_members_as_percent_of_their_mean_size": 0.0}, "RPBE against r²SCAN+rVV10": {"on_each_member's_sign": {"agree": 0, "disagree": 2}, "on_each_pair's_order": {"agree": 1, "disagree": 0}, "mean_difference": -0.98, "mean_absolute_difference_as_percent_of_the_mean_size": 188.5, "mean_absolute_difference_in_changes_between_members_as_percent_of_their_mean_size": 0.0}}}]}